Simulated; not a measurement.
{"formula": "Ba2V2Te2O11", "space_group": "P2_1/m", "property": "the band gap in LAK, TASK, mTASK or HLE17, semilocal stand-ins for a hybrid", "method": {"name": "a meta-GGA made for gaps, starting from the crystal as relaxed in r²SCAN", "program": "VASP 6.6.1", "settings": {"functional": "TASK"}, "run_in": "TASK", "in_general": "Each meta-GGA is self-consistent on the ground state's structure and magnetic order, without spin–orbit coupling. Against measured gaps, our mean signed errors for s–p semiconductors and for insulators over 4.5 eV were: TASK +0.1 and −0.5 eV, mTASK +0.4 and +0.5, LAK −0.2 and −2.4, HLE17 −0.3 and −1.7, and r²SCAN −0.6 and −2.5. All were low for oxides with empty d shells, and TASK averaged −0.7 in oxides and fluorides. VASP gives the levels, and our own scripts find the band edges. Any check in GPAW calls Libxc through a wrapper of our own for LAK and HLE17, and makes some of its PAW files afresh."}, "structure": {"cell": {"a": 7.525, "b": 7.684, "c": 9.629, "beta": 93.81}, "sites": [["Ba", "2e", 0.1313, 0.25, 0.3556], ["Ba", "2e", 0.8662, 0.25, 0.9275], ["V", "2e", 0.3887, 0.25, 0.0754], ["V", "2e", 0.6854, 0.25, 0.5131], ["Te", "4f", 0.289, 0.0359, 0.7382], ["O", "2e", 0.1959, 0.25, 0.6464], ["O", "2e", 0.3385, 0.25, 0.8896], ["O", "2e", 0.4846, 0.25, 0.4346], ["O", "2e", 0.6145, 0.25, 0.1175], ["O", "2e", 0.6787, 0.25, 0.6832], ["O", "4f", 0.082, 0.5195, 0.8195], ["O", "4f", 0.1949, 0.5676, 0.5507], ["O", "4f", 0.2957, 0.0751, 0.1422]], "relaxed_in": "r²SCAN", "starting_structure": "a measured one from the Crystallography Open Database"}, "values": {"band_gap_in_TASK_in_eV": 3.93, "excess_of_the_least_direct_gap_over_the_band_gap_in_TASK_in_eV": 0.01}, "notes_on_the_results": {"notes": ["Band gap in TASK, by VASP, on the structure that r²SCAN gave: 3.93 eV, indirect, from the zone-boundary point k = (0.5, 0, 0) to the zone-boundary point k = (0.5, 0, −0.5). The least direct gap is 3.94 eV, at the zone-boundary point k = (0.5, 0, 0). Here k is in the reciprocal axes of the conventional cell.", "Band gap in r²SCAN itself, by our DFT code in the ground state: 3.55 eV, indirect, from the zone-boundary point k = (0.5, 0, 0) to the zone-boundary point k = (0.5, 0, −0.5)."]}, "run_times": {"this_calculation": ["VASP, TASK ground state and band-edge search (34 atoms, 3×3×3 k-mesh): 35 min on 16 vCPUs (AMD EPYC)."]}}